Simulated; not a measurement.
{"subject": "A step of wet etching: the Al–P bond of AlCl₂(H₂O)–PH₂, attacked in water by water, with 3 further water molecules", "context": "The cluster is a free molecule that stands for one site of AlP, with no lattice to hold it. A metal starts with at most four neighbours here, fewer than it has in many solids, and so may react far more easily than its film. Its levels include its uptake of water, which is taken to be fast, so they aren't like for like with a nonmetal's. It can take up only the case's own few waters, which it shares with any second metal, so it may still have too few. The etchant is met in rinses and every aqueous bath. Clusters and etchants are crossed systematically, so this needn't be a workable etch, and one step's rate isn't a film's etch rate.", "cluster_smiles": "[OH2]->[Al:1]([Cl])([Cl])[PH2:2]", "etchant_smiles": "[OH2:3]", "numbered_atoms": "1 is the centre, 2 leaves it, and 3 or an atom like it attacks. Protons on N, O, S and halogens are free to move, so the names are of the starting forms.", "total_charge": 0, "method": {"search": "A learned potential (OrbMol-v2), with a correction for the solvent that we fitted to DFT, searched at random for the complexes, intermediates and saddles, with protons passing directly or by way of the other molecules. It kept only paths on which the named etchant breaks the named bond, though a water may bind the centre too, and which leave the cluster's other bonds whole. So an attack by another of the molecules, on another bond or on a capping group may be faster. Most of that search ran on a quicker network that we taught to copy the potential, which then refined the lowest. A second search tried more of the waters on each metal, and other ways of sharing them and their protons, at the minima and saddles of the likelier paths, and a third did so again at those that then seemed to decide the barrier. DFT converged those that seemed clearly lower, and ωB97M-V chose among them. B3LYP-D4 binds each of a metal's ligands about 10 kJ/mol more weakly than ωB97M-V. That, and its liking for H₃O⁺, were then allowed for in choosing those forms, the paths and the side wells. All structures are closed shells, so no path by way of radicals, or of the solid's own electrons and holes, was searched.", "structures_and_vibrations": "B3LYP-D4 in PySCF, in a C-PCM continuum of water with SMD's radii (but at least 2 Å for metals), then converged the lowest candidates, followed each saddle downhill to both its ends by relaxations in short steps, and gave the vibrations, by differences of its forces. Its basis is def2-SVP on H to F, and def2-TZVP on heavier atoms without the main groups' f functions, with diffuse functions on N, chalcogens and halogens. Every structure, vibration and energy here is from DFT or beyond. ", "energies": "Final energies are single points by PySCF, in the def2-TZVPD basis with density fitting, in SMD's continuum of water at 25 °C, with SMD18's radii for Br and I and at least 2 Å for each metal. Elements past Kr have def2's scalar-relativistic core potentials, and there is no other relativity, no spin–orbit coupling and no counterpoise correction. The second continuum is C-PCM, with 1.2 times the van der Waals radii (1.32 Å for H, and at least 2.4 Å for metals) and no surface tensions. The values in a vacuum are on the same structures. There most ions with two or more negative charges don't bind their last electrons, which only the basis holds in. CCSD(T) is a composite estimate of its basis limit in a vacuum, with ωB97M-V's solvation energy added: Hartree–Fock in quadruple zeta, MP2's correlation extrapolated from triple and quadruple zeta (both by PySCF), and Psi4's DLPNO-CCSD(T) less its local MP2 in triple zeta, with its normal cut-offs, but for a tight one on pairs and looser ones on triples. The bases are jun-cc-pV(n+d)Z for H, B to F and Al to Cl, cc-pwCVnZ for the d block, and aug-cc-pwCVnZ less its highest diffuse shell for the heavier p block, with core potentials from Cu on. The d block's outer cores and the heavier p block's d shells are correlated, and other cores are frozen. On 14 small reactions of ours, the local approximation was 0.014 eV (0.6% of their mean size) from canonical CCSD(T) on average, and at most 0.04 eV (3%), and bound every complex a little too weakly.", "charges_and_bond_orders": "Charges, Wiberg's bond orders (both in intrinsic atomic orbitals) and frontier levels are ωB97M-V's in SMD. Atoms are numbered by their lines in that point's own structure, and angles are in degrees.", "free_energies": "A free energy adds to each method's energy the zero-point and thermal terms of a rigid rotor and harmonic oscillator, with Grimme's free-rotor entropy for soft modes, at 1 mol/L. Each state is the lowest arrangement that was found for it, with no symmetry number or entropy of conformers, so values are for one bond. Changes of conformer and of hydrogen bonds, the moves of protons away from an intermediate's centre or within the reactants' and products' complexes, and a metal's uptake of water are all taken to be fast.", "barriers_and_rates": "The barrier is the largest rise in free energy along the path, from the separate reactants, their complex, or any intermediate that is reached before that rise's top. B3LYP-D4, with estimated thermal terms, judges which minima off the path are so reached. But where such a minimum seemed deep enough to raise the barrier, and its way in lay within about 30 kJ/mol of that top, ωB97M-V at 25 °C settles it for all methods. Every method's barrier is along the path that is lowest by ωB97M-V, which needn't be its own lowest. Rates are Eyring's, with no tunnelling or recrossing. The continuum is that of pure water at 25 °C at every temperature, which is a rough stand-in for a hot or concentrated bath, and its own entropy is counted in the energy. Bringing molecules together costs a gas's entropy here, so a barrier from the separate reactants probably grows too fast with temperature, by roughly 15 kJ/mol in 100 K, and these rates give no reliable activation energy."}, "known_errors": "These calculations missed their check against measurements, in every method. On 31 measured rates of molecules in water, ωB97M-V's barriers are 13 kJ/mol (17%) off on average, which is over a hundredfold in rate. It orders 49 of 53 clearly different pairs of molecules' rates rightly, but its differences are about as far off as the measured ones are large. Against 19 etch rates of Si, Ge and their compounds, each taken as one site's barrier, it's 27 kJ/mol (30%) off, and orders only 16 of 21 clear pairs rightly, so it doesn't predict selectivities. Its 22 activation energies are 30 kJ/mol (51%) too low on average. No molecule tested an oxidation, fluoride's attack on Si, or any bond of Si or Ge but Si–O, and nothing tested HfO₂, ZrO₂, a low-k film or any III–V compound but AlN. For metals, ωB97M-V's barriers are 15 kJ/mol (29%) too low on average for eight exchanges on dissolved Al and Ga. Against nine etch rates of metals' oxides they are 44 (54%) too low, and order only 8 of 14 clear pairs rightly. In our own tests, three new searches in place of the one, with an earlier and less thorough way of following them up, moved 102 barriers by 4 kJ/mol (6%) on average, 13 of them by over 10, and by at most 26. Converging and vibrating the structures again in a triple-zeta basis on every atom moved 21 smaller cases' barriers by 1.2 kJ/mol (1.4%) on average, and by at most 4. The forces leave out the grid's response. Adding it, on a finer grid, moved 34 structures' free energies by 0.3 kJ/mol on average (0.4% of a typical barrier), and by at most 3.", "separate_reactants": {"about": "The zero of every level is the cluster alone at 1 mol/L, and the etchant together with its waters at 13.8 mol/L, which is pure water's 55.3 shared among such clusters, each in the continuum. Its metal has taken up no more water there, so the other levels include any that it then binds.", "cluster": {"centre": "Al2", "centre's_charge": 1.02, "centre's_neighbours": [{"atoms": "Al2–P3", "group": "PH₂, which leaves", "length_ang": 2.335, "bond_order": 0.88, "charge": -0.32}, {"atoms": "Al2–O1", "group": "OH₂", "length_ang": 1.885, "bond_order": 0.38, "charge": -0.7, "hydrogen_bonds_accepted": 0, "angle_from_the_leaving_atom": 109}, {"atoms": "Al2–Cl4", "group": "Cl", "length_ang": 2.168, "bond_order": 0.79, "charge": -0.47, "hydrogen_bonds_accepted": 0, "angle_from_the_leaving_atom": 114}, {"atoms": "Al2–Cl5", "group": "Cl", "length_ang": 2.162, "bond_order": 0.8, "charge": -0.47, "hydrogen_bonds_accepted": 0, "angle_from_the_leaving_atom": 115}], "highest_filled_eV": -9.093, "lowest_empty_eV": 0.483}, "etchant_with_its_waters": {"molecules": "4 H₂O", "highest_filled_eV": -11.552}}, "mechanism": "hydrolysis, in which the metal's uptake of water isn't counted as a step of its own", "lowest_path_found": [{"point": "the reactants' complex", "molecules": "AlH₄POCl₂ + 4 H₂O", "free_energy_at_25_C_kJ_per_mol": {"ωB97M-V": -6.8, "PBE0-D3(BJ)": -17.1, "r²SCAN-D4": -15.9, "LC-ωPBE-D3(BJ)": -10.8, "CCSD(T)": -5.7, "ωB97M-V in C-PCM": -15.3}, "energy_without_thermal_terms_by_ωB97M-V_kJ_per_mol": -55.8, "centre": "Al2", "centre's_charge": 1.02, "centre's_neighbours": [{"atoms": "Al2–P5", "group": "PH₂, which leaves", "length_ang": 2.349, "bond_order": 0.82, "charge": -0.34}, {"atoms": "Al2–O1", "group": "OH₂", "length_ang": 1.827, "bond_order": 0.43, "charge": -0.78, "hydrogen_bonds_accepted": 0, "angle_from_the_leaving_atom": 109}, {"atoms": "Al2–Cl3", "group": "Cl", "length_ang": 2.172, "bond_order": 0.79, "charge": -0.47, "hydrogen_bonds_accepted": 0, "angle_from_the_leaving_atom": 117}, {"atoms": "Al2–Cl4", "group": "Cl", "length_ang": 2.173, "bond_order": 0.78, "charge": -0.48, "hydrogen_bonds_accepted": 0, "angle_from_the_leaving_atom": 111}]}, {"point": "saddle 1", "what": "Between the two ends of its descents, H19 moves from O8 to P5.", "unstable_mode_per_cm": "1137i", "that_mode_mostly_changes": ["O8–H19", "P5–H19"], "free_energy_at_25_C_kJ_per_mol": {"ωB97M-V": 31.1, "PBE0-D3(BJ)": 12.0, "r²SCAN-D4": 6.4, "LC-ωPBE-D3(BJ)": 17.7, "CCSD(T)": 33.8, "ωB97M-V in C-PCM": 22.1}, "energy_without_thermal_terms_by_ωB97M-V_kJ_per_mol": -11.1, "centre": "Al2", "centre's_charge": 1.05, "centre's_neighbours": [{"atoms": "Al2–P5", "group": "PH₃, which leaves", "length_ang": 2.377, "bond_order": 0.71, "charge": -0.06}, {"atoms": "Al2–O1", "group": "OH", "length_ang": 1.758, "bond_order": 0.56, "charge": -0.91, "hydrogen_bonds_accepted": 2, "angle_from_the_leaving_atom": 102}, {"atoms": "Al2–Cl3", "group": "Cl", "length_ang": 2.169, "bond_order": 0.79, "charge": -0.47, "hydrogen_bonds_accepted": 0, "angle_from_the_leaving_atom": 113}, {"atoms": "Al2–Cl4", "group": "Cl", "length_ang": 2.172, "bond_order": 0.78, "charge": -0.48, "hydrogen_bonds_accepted": 0, "angle_from_the_leaving_atom": 108}], "other_changing_bonds": [{"atoms": "P5–H19", "length_ang": 1.661, "bond_order": 0.58}, {"atoms": "O8–H19", "length_ang": 1.293, "bond_order": 0.35}]}, {"point": "intermediate 1", "what": "an intermediate with the bond whole, and no new group other than water on the metal", "molecules": "AlH₈PO₃Cl₂ + 2 H₂O", "free_energy_at_25_C_kJ_per_mol": {"ωB97M-V": -63.5, "PBE0-D3(BJ)": -51.9, "r²SCAN-D4": -66.2, "LC-ωPBE-D3(BJ)": -63.5, "CCSD(T)": -54.2, "ωB97M-V in C-PCM": -83.1}, "energy_without_thermal_terms_by_ωB97M-V_kJ_per_mol": -116.4, "centre": "Al2", "centre's_charge": 1.11, "centre's_neighbours": [{"atoms": "Al2–P5", "group": "PH₃, which leaves", "length_ang": 2.6, "bond_order": 0.43, "charge": 0.22}, {"atoms": "Al2–O1", "group": "OH", "length_ang": 1.809, "bond_order": 0.51, "charge": -0.95, "hydrogen_bonds_accepted": 1, "angle_from_the_leaving_atom": 91}, {"atoms": "Al2–Cl3", "group": "Cl", "length_ang": 2.327, "bond_order": 0.6, "charge": -0.57, "hydrogen_bonds_accepted": 0, "angle_from_the_leaving_atom": 85}, {"atoms": "Al2–Cl4", "group": "Cl", "length_ang": 2.309, "bond_order": 0.62, "charge": -0.56, "hydrogen_bonds_accepted": 0, "angle_from_the_leaving_atom": 86}, {"atoms": "Al2–O6", "group": "OH₂", "length_ang": 1.938, "bond_order": 0.36, "charge": -0.72, "hydrogen_bonds_accepted": 0, "angle_from_the_leaving_atom": 174}, {"atoms": "Al2–O7", "group": "OH₂", "length_ang": 1.991, "bond_order": 0.32, "charge": -0.71, "hydrogen_bonds_accepted": 0, "angle_from_the_leaving_atom": 87}]}, {"point": "saddle 2", "what": "Between the two ends of its descents, Al2–P5 breaks.", "unstable_mode_per_cm": "83i", "that_mode_mostly_changes": ["Al2–P5"], "free_energy_at_25_C_kJ_per_mol": {"ωB97M-V": -62.7, "PBE0-D3(BJ)": -54.8, "r²SCAN-D4": -65.2, "LC-ωPBE-D3(BJ)": -61.4, "CCSD(T)": -55.3, "ωB97M-V in C-PCM": -72.1}, "energy_without_thermal_terms_by_ωB97M-V_kJ_per_mol": -104.6, "centre": "Al2", "centre's_charge": 1.17, "centre's_neighbours": [{"atoms": "Al2–P5", "group": "PH₃, which leaves", "length_ang": 3.053, "bond_order": 0.23, "charge": 0.14}, {"atoms": "Al2–O1", "group": "OH", "length_ang": 1.749, "bond_order": 0.59, "charge": -0.94, "hydrogen_bonds_accepted": 1, "angle_from_the_leaving_atom": 78}, {"atoms": "Al2–Cl3", "group": "Cl", "length_ang": 2.174, "bond_order": 0.76, "charge": -0.47, "hydrogen_bonds_accepted": 0, "angle_from_the_leaving_atom": 80}, {"atoms": "Al2–Cl4", "group": "Cl", "length_ang": 2.168, "bond_order": 0.78, "charge": -0.47, "hydrogen_bonds_accepted": 0, "angle_from_the_leaving_atom": 85}, {"atoms": "Al2–O6", "group": "OH₂", "length_ang": 1.881, "bond_order": 0.4, "charge": -0.74, "hydrogen_bonds_accepted": 0, "angle_from_the_leaving_atom": 177}]}, {"point": "the products' complex", "molecules": "AlH₃O₂Cl₂ + H₃P + 3 H₂O", "free_energy_at_25_C_kJ_per_mol": {"ωB97M-V": -88.2, "PBE0-D3(BJ)": -83.4, "r²SCAN-D4": -93.9, "LC-ωPBE-D3(BJ)": -86.1, "CCSD(T)": -85.2, "ωB97M-V in C-PCM": -98.0}, "energy_without_thermal_terms_by_ωB97M-V_kJ_per_mol": -125.8, "centre": "Al2", "centre's_charge": 1.26, "centre's_neighbours": [{"atoms": "Al2–P5", "group": "PH₃, which leaves", "length_ang": 4.428, "bond_order": 0, "charge": 0.06}, {"atoms": "Al2–O1", "group": "OH₂", "length_ang": 1.804, "bond_order": 0.45, "charge": -0.77, "hydrogen_bonds_accepted": 0}, {"atoms": "Al2–Cl3", "group": "Cl", "length_ang": 2.161, "bond_order": 0.79, "charge": -0.48, "hydrogen_bonds_accepted": 0}, {"atoms": "Al2–Cl4", "group": "Cl", "length_ang": 2.167, "bond_order": 0.78, "charge": -0.48, "hydrogen_bonds_accepted": 0}, {"atoms": "Al2–O6", "group": "OH", "length_ang": 1.74, "bond_order": 0.61, "charge": -0.94, "hydrogen_bonds_accepted": 1}]}], "barrier": {"at_25_C_kJ_per_mol": {"ωB97M-V": 37.9, "PBE0-D3(BJ)": 29.1, "r²SCAN-D4": 22.3, "LC-ωPBE-D3(BJ)": 28.5, "CCSD(T)": 39.6, "ωB97M-V in C-PCM": 37.3}, "range_over_the_methods_kJ_per_mol": 17.3, "that_range_as_percent_of_ωB97M-V's_barrier": 46, "by_ωB97M-V_it_runs": "from the reactants' complex to saddle 1", "its_parts_by_ωB97M-V_kJ_per_mol": {"energy_in_a_vacuum": 23.8, "the_continuum": 20.9, "zero_point_energy": -9.9, "thermal_enthalpy": -2.6, "minus_T_times_entropy": 5.7}, "the_same_rise_by_the_structures'_B3LYP-D4_kJ_per_mol": 25.9}, "rates": [{"celsius": 25, "barrier_by_ωB97M-V_kJ_per_mol": 37.9, "log10_of_the_rate_per_second_in_pure_water": {"ωB97M-V": 6.2, "PBE0-D3(BJ)": 7.7, "r²SCAN-D4": 8.9, "LC-ωPBE-D3(BJ)": 7.8, "CCSD(T)": 5.9, "ωB97M-V in C-PCM": 6.3}}, {"celsius": 80, "barrier_by_ωB97M-V_kJ_per_mol": 40.7, "log10_of_the_rate_per_second_in_pure_water": {"ωB97M-V": 6.9, "PBE0-D3(BJ)": 8.4, "r²SCAN-D4": 9.4, "LC-ωPBE-D3(BJ)": 8.5, "CCSD(T)": 6.4, "ωB97M-V in C-PCM": 7.2}}, {"celsius": 160, "barrier_by_ωB97M-V_kJ_per_mol": 54.7, "log10_of_the_rate_per_second_in_pure_water": {"ωB97M-V": 6.4, "PBE0-D3(BJ)": 8.6, "r²SCAN-D4": 9.3, "LC-ωPBE-D3(BJ)": 8.0, "CCSD(T)": 6.0, "ωB97M-V in C-PCM": 7.4}}], "net_reaction": {"about": "That bond's reaction with the neutral reagent, between separate molecules in the continuum with no explicit water, each at 1 mol/L but for water, which is pure. Against eight measured equilibria, ωB97M-V's net reactions are 28 kJ/mol (109%) too favourable for the four in which HF replaces a borate's OH, and 6 (47%) off on average for the rest.", "smiles": "O + [OH2]->[Al]([PH2])([Cl])[Cl] >> P + [OH][Al](<-[OH2])([Cl])[Cl]", "free_energy_at_25_C_kJ_per_mol": {"ωB97M-V": -90.6, "PBE0-D3(BJ)": -75.7, "r²SCAN-D4": -89.5, "LC-ωPBE-D3(BJ)": -81.8, "CCSD(T)": -89.0, "ωB97M-V in C-PCM": -94.2}, "energy_without_thermal_terms_by_ωB97M-V_kJ_per_mol": -73.3}, "starts_in_the_search": 11406, "series": ["AlCl₂(H₂O) bound to an element of group V, in which what changes is the group that leaves", "AlCl₂(H₂O)–PH₂ with each etchant"], "structures_ang": {"the separate cluster": ["O -0.726 -1.080 -0.603", "Al -0.418 0.683 -0.010", "P 1.607 0.749 1.151", "Cl -0.432 1.909 -1.798", "Cl -2.173 1.078 1.190", "H 0.024 -1.627 -0.903", "H -1.510 -1.335 -1.124", "H 1.312 -0.397 1.942", "H 2.316 0.019 0.155"], "the reactants' complex": ["O 0.747 1.418 -0.651", "Al -0.074 2.286 0.732", "Cl 1.522 3.401 1.697", "Cl -1.474 3.642 -0.228", "P -1.213 0.720 2.061", "O 0.881 -2.588 -0.100", "O -0.853 0.235 -2.300", "O 2.453 -0.391 -0.032", "O -1.669 -1.534 -0.371", "H 1.920 -1.232 -0.051", "H 0.143 0.977 -1.348", "H -0.144 0.398 2.938", "H -1.850 1.636 2.938", "H 0.915 -3.116 0.713", "H -0.054 -2.281 -0.168", "H -0.396 -0.239 -3.011", "H -1.219 -0.467 -1.707", "H 3.155 -0.510 -0.689", "H 1.468 0.724 -0.420", "H -2.450 -2.106 -0.428", "H -1.807 -0.973 0.423"], "saddle 1": ["O 0.217 -1.709 -0.720", "Al -1.430 -1.944 -0.151", "Cl -1.609 -3.668 1.153", "Cl -2.836 -2.105 -1.799", "P -1.878 0.101 0.974", "O 0.459 0.565 -2.246", "O 1.745 2.113 1.266", "O -0.364 2.253 -0.344", "O 1.846 -0.605 1.214", "H 0.679 -2.454 -1.133", "H 0.375 -0.287 -1.748", "H -3.271 0.270 1.103", "H -1.500 -0.024 2.326", "H -0.141 0.477 -3.002", "H -0.067 1.705 -1.130", "H 1.853 1.126 1.240", "H 2.564 2.471 0.890", "H 0.447 2.303 0.246", "H -1.107 1.397 0.278", "H 1.288 -1.007 0.503", "H 2.730 -0.978 1.082"], "intermediate 1": ["O 0.613 0.336 -1.148", "Al -0.955 -0.249 -0.462", "Cl -2.903 -0.739 0.713", "Cl -1.781 -0.983 -2.489", "P -2.103 2.018 -1.010", "O -0.250 -1.980 0.051", "O -0.335 0.591 1.234", "O 2.129 -2.086 1.136", "O 2.316 0.598 0.786", "H 0.738 0.166 -2.090", "H 2.413 -1.144 1.064", "H -3.455 1.971 -1.406", "H -1.587 2.792 -2.073", "H 0.676 -2.038 0.459", "H -0.838 -2.533 0.590", "H -0.692 0.237 2.064", "H 0.649 0.678 1.331", "H 2.759 -2.589 0.597", "H 2.937 1.341 0.791", "H 1.863 0.581 -0.111", "H -2.195 3.032 -0.029"], "saddle 2": ["O 0.418 -0.774 -1.158", "Al -1.153 -0.818 -0.391", "Cl -1.739 0.847 0.878", "Cl -2.786 -1.823 -1.402", "P -1.542 1.340 -2.515", "O -0.856 -2.075 0.977", "O 1.216 -1.596 2.366", "O 1.613 1.059 2.087", "O 1.909 1.418 -0.608", "H 1.015 -1.490 -0.891", "H 1.342 0.648 -0.878", "H -0.754 2.513 -2.403", "H -2.795 1.999 -2.558", "H -0.025 -1.919 1.578", "H -0.884 -3.020 0.752", "H 1.108 -1.771 3.314", "H 1.385 -0.615 2.290", "H 0.745 1.442 2.290", "H 1.741 1.245 1.120", "H 1.437 2.200 -0.931", "H -1.398 1.190 -3.918"], "the products' complex": ["O 0.715 -0.324 0.419", "Al 0.132 1.312 -0.070", "Cl 1.370 1.943 -1.726", "Cl -1.930 1.167 -0.719", "P -1.053 -0.854 -3.746", "O 0.321 2.278 1.364", "O -0.033 1.207 3.819", "O 0.930 -2.191 -1.350", "O 0.188 -1.249 2.746", "H 0.822 -1.071 -0.263", "H 0.483 -0.725 1.337", "H -0.912 0.526 -4.033", "H -1.098 -1.279 -5.100", "H 0.120 1.661 2.947", "H 0.054 3.208 1.334", "H 0.074 -0.399 3.255", "H 0.724 1.452 4.372", "H 0.390 -1.882 -2.111", "H 1.834 -2.264 -1.698", "H -0.674 -1.692 2.783", "H -2.457 -0.825 -3.561"]}, "run_times": ["search by a learned potential (OrbMol-v2) plus a model of solvation, 5 runs (12 to 21 atoms): 147 to 943 s each on 16 vCPUs (AMD EPYC, Intel Xeon).", "convergence of saddles, with the descents to their ends, by B3LYP-D4 in C-PCM water, in PySCF, 2 runs (21 atoms): 433 to 436 s each on 8 vCPUs (AMD EPYC, Intel Xeon).", "relaxation of the lowest candidates by B3LYP-D4 in C-PCM water, in PySCF, 4 runs (21 atoms): 116 to 372 s each on 8 vCPUs (AMD EPYC, Intel Xeon).", "vibrations by B3LYP-D4 in C-PCM water, in PySCF, 6 runs (21 atoms): 445 to 576 s each on 16 vCPUs (AMD EPYC, Intel Xeon).", "def2-TZVPD single points in PySCF, in four functionals in SMD water, and in ωB97M-V also in C-PCM and a vacuum, 11 runs (3 to 21 atoms): 18 to 628 s each on 4 vCPUs (AMD EPYC, Intel Xeon).", "search by a learned potential (OrbMol-v2) plus a model of solvation, 4 runs (3 to 9 atoms): 10 to 163 s each on 4 vCPUs (AMD EPYC).", "relaxation of the lowest candidates by B3LYP-D4 in C-PCM water, in PySCF, 5 runs (3 to 12 atoms): 14 to 137 s each on 4 vCPUs (AMD EPYC).", "vibrations by B3LYP-D4 in C-PCM water, in PySCF, 5 runs (3 to 12 atoms): 7 to 235 s each on 4 vCPUs (AMD EPYC, Intel Xeon)."]}